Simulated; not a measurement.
{"formula": "BaSr2O3", "space_group": "Immm", "property": "point defect", "of": {"defect": "La on Sr's site"}, "method": {"name": "r²SCAN supercell at one k-point, searched from several starting structures in PBEsol, corrected for its size, and set against HSE06's band edges", "program": "VASP 6.6.1, with our DFT code for the band edges and the permittivity, and pydefect 0.10.1 for the correction"}, "notes": ["Charges from +2 to −1 were calculated, in a supercell of 54 atoms whose images lie 11.2 Å apart. There, at one mean-value k-point, away from Γ, VASP relaxed twelve defect structures with PBEsol, and then, with r²SCAN, the best at each charge that the defect held. A relaxation stops, often at its first step in the second functional, once it is predicted to gain under 4 meV more in the first or 8 meV in the second, and that gain is counted. One that runs out of steps may have up to 50 meV left. The size correction (after Kumagai and Oba) uses a static permittivity of 24 to 33 by axis.", "The remaining notes are on the crystal's structure and ground state.", "The gap in r²SCAN is typically 20 to 30% too narrow, by our tests."], "caution": "Some of these results are doubtful; see the notes after them.", "structure": {"cell": {"a": 3.726, "b": 5.301, "c": 11.267}, "sites": [["Ba", "2a", 0, 0, 0], ["Sr", "4i", 0, 0, 0.3316], ["O", "2d", 0.5, 0, 0.5], ["O", "4j", 0.5, 0, 0.1783]], "relaxed_in": "r²SCAN", "starting_structure": "a calculated one from the Alexandria database"}, "values": {"host_band_gap_eV": 3.92, "stable_charges": [1, 0], "transition_levels": [{"charges": "+1/0", "above_valence_band_eV": 3.92, "below_conduction_band_eV": 0.01, "kind": "shallow donor"}], "formation_energy_with_fermi_level_at_valence_band_top_eV": {"+1": -3.41, "0": 0.5}, "formation_energy_with_fermi_level_in_mid_gap_eV": -1.45, "growth_for_these_energies": {"favours_the_defect": "most", "chemical_potentials_from_elements_at_0_K_eV": {"La": -1.06, "Sr": -0.49}, "in_equilibrium_with": ["the phases into which the crystal would decompose, in its place", "solid BaO from the Materials Project", "solid SrO from the Materials Project", "solid Ba₂O from our own calculations", "solid BaLa₂O₄ from the Materials Project"]}}, "ground_state": {"method": "r²SCAN", "program": "our DFT code", "energy_above_hull_meV_per_atom": 25, "magnetic_order": "none"}, "notes_on_the_results": {"notes": ["Aligned by the mean electrostatic potential, HSE06's valence-band top lies 0.75 eV below r²SCAN's, and its conduction-band bottom 0.34 eV above r²SCAN's, whose gap is 2.84 eV with the supercell's settings. Unless it is said below, a deep level stays put while those edges move, so its depth changes by that edge's shift.", "The level (+1/0) is shallow: no deeper state of its electron was found by a search that began in PBEsol, and a hydrogen-like model with a calculated band mass of 0.5 free-electron masses binds it by under 0.01 eV.", "At a charge of +1, it has 6 O at 2.44 to 2.52 Å, where Sr had 6 O at 2.54 to 2.66 Å.", "These energies put the crystal 25 meV per atom above its competing phases of other formulas, which is within the functional's error, so it is taken as level with them, which narrows the chemical potentials' range or fixes them.", "Where La has a partly filled d or f shell, its levels are less sure, since r²SCAN misplaces such a shell. At a charge of −1 the extra electrons spread widely from each of the search's usual starting structures that settled in PBEsol, whose conduction band lies too low. So four distorted starting structures were relaxed again at a k-point where that band lies 0.28 eV higher. None gave a settled structure with those electrons localised in the gap. A DX centre isn't ruled out.", "O₂ is taken as no richer than at 1000 K and 1 bar, and all else is at 0 K. With the Fermi level less than 3.41 eV above the valence-band top its energy is below zero, so it would form until it had pushed the Fermi level back.", "Only the nearest neighbours are listed, so longer bonds may be left out. HSE06 often makes so wide a gap too narrow, by a few tenths of an eV or, in the widest, by over 2 eV, so levels may lie further from one edge or both than is given, and one just inside the true gap may be missed. The edges' error also passes into the formation energies of charged states, and of those with a shallow or localised carrier.", "Another form of this crystal is 4 meV per atom lower, so this one may be unstable to a distortion that this supercell can't hold."], "on_the_method": {"known_error": "Twenty donors' levels were 0.15 eV from measured ones on average, but the seven deeper than 0.1 eV were 0.4 off and the worst 1.4; formation energies were 0.5 eV off for Schottky and Frenkel pairs, nearly all in halides, and a like calculation of neutral oxygen vacancies was 0.8 eV off."}}, "run_times": {"this_property": ["Our DFT code, r²SCAN single point (6 atoms, 72 k-points): 7 s on 4 vCPUs (AMD EPYC).", "Our DFT code, HSE06 single point with band energies (6 atoms, 72 k-points, bands at 1 k-point): 9 s on 16 vCPUs (AMD EPYC).", "Our DFT code, r²SCAN single point with band energies (6 atoms, 243 k-points, bands at 4 k-points): 8 s on 4 vCPUs (AMD EPYC).", "Our DFT code, r²SCAN DFPT Γ-point phonons, permittivity and Born charges with their ground state (6 atoms, 135 k-points, further k-points of its own for the field's response): 19 s on 16 vCPUs (AMD EPYC).", "pydefect, finite-size charge corrections, 11 runs: 2 to 3 s each on 4 vCPUs (AMD EPYC), summing to 27 s.", "Its runs, timed or not, include those on the perfect crystal, and any on an element, but not those behind its hull of competing phases."]}}